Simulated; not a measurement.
{"series": "Ru adatoms on Cu(111), with a pseudomorphic cap beneath them", "what_changes": "the cap", "about": "These values are gathered from the members' own records, and the series may have further members that aren't given here. A pair of members is compared in the methods that have both. The methods disagree on it if two put it in opposite orders, each by more than any stated margin, and it's otherwise too close to tell if one is within that margin. Signs are counted likewise. A percentage is null where the mean size is within the margin. Agreement between methods doesn't show that they're right.", "quantities": [{"quantity": "barrier for hopping, in the easiest direction, in eV", "methods_and_checks": [{"for": ["none"], "about": "Plane-wave PAW in the DFT code. Sites and paths were searched on a learned potential that was corrected to each member's first method, and were converged in every semilocal one, while any hybrid's values are single points. A barrier for hopping is the highest saddle on the lowest route that was found from the adatom's lowest site to a copy of it, less that site's energy. On flat faces, mostly of metals, r²SCAN+rVV10's barriers have a median error of 26% against 87 measurements, which misses our mark of 20%."}, {"for": ["1 Co layer", "2 Co layers", "1 Ni layer", "2 Ni layers", "1 Zn layer", "2 Zn layers", "1 Rh layer", "2 Rh layers", "1 Ir layer"], "about": "Plane-wave PAW in the DFT code. Sites and paths were searched on a learned potential that was corrected to each member's first method, and were converged in every semilocal one, while any hybrid's values are single points. A barrier for hopping is the highest saddle on the lowest route that was found from the adatom's lowest site to a copy of it, less that site's energy. On flat faces, mostly of metals, r²SCAN+rVV10's barriers have a median error of 26% against 87 measurements, which misses our mark of 20%. No strained, capped, alloyed or partly covered metal was among them."}], "members": [{"member": "none", "r²SCAN+rVV10": 0.021, "PBEsol": 0.017, "RPBE": 0.011}, {"member": "1 Co layer", "PBEsol": 0.085, "r²SCAN+rVV10": 0.047, "RPBE": 0.061}, {"member": "2 Co layers", "PBEsol": 0.119, "r²SCAN+rVV10": 0.047, "RPBE": 0.072}, {"member": "1 Ni layer", "PBEsol": 0.109, "r²SCAN+rVV10": 0.106, "RPBE": 0.1}, {"member": "2 Ni layers", "PBEsol": 0.117, "r²SCAN+rVV10": 0.101, "RPBE": 0.1}, {"member": "1 Zn layer", "note": "Its own record lists a doubt, and the adatom is only metastable on the surface.", "r²SCAN+rVV10": 0.317, "PBEsol": 0.361, "RPBE": 0.416}, {"member": "2 Zn layers", "note": "Its own record lists a doubt, and the adatom is only metastable on the surface.", "r²SCAN+rVV10": 0.564, "PBEsol": 0.852, "RPBE": 0.871}, {"member": "1 Rh layer", "note": "Its own record lists a doubt.", "PBEsol": 0.204, "r²SCAN+rVV10": 0.064, "RPBE": 0.197}, {"member": "2 Rh layers", "note": "Its own record lists a doubt, and the adatom is only metastable on the surface.", "r²SCAN+rVV10": 0.285, "RPBE": 0.112}, {"member": "1 Ir layer", "note": "Its own record lists a doubt.", "r²SCAN+rVV10": 0.316, "PBEsol": 0.487, "RPBE": 0.394}], "agreement": {"margin": 0.02, "all methods": {"on_each_member's_sign": {"agree": 9, "disagree": 0, "too_close_to_tell": 1}, "on_each_pair's_order": {"agree": 33, "disagree": 4, "too_close_to_tell": 8}}, "RPBE against r²SCAN+rVV10": {"on_each_member's_sign": {"agree": 9, "disagree": 0, "too_close_to_tell": 1}, "on_each_pair's_order": {"agree": 35, "disagree": 3, "too_close_to_tell": 7}, "mean_difference": 0.0466, "mean_absolute_difference_as_percent_of_the_mean_size": 45.3, "mean_absolute_difference_in_changes_between_members_as_percent_of_their_mean_size": 69.3}, "PBEsol against r²SCAN+rVV10": {"on_each_member's_sign": {"agree": 8, "disagree": 0, "too_close_to_tell": 1}, "on_each_pair's_order": {"agree": 27, "disagree": 2, "too_close_to_tell": 7}, "mean_difference": 0.0853, "mean_absolute_difference_as_percent_of_the_mean_size": 49.0, "mean_absolute_difference_in_changes_between_members_as_percent_of_their_mean_size": 54.9}}}, {"quantity": "adsorption energy, in eV", "methods_and_checks": ["Plane-wave PAW in the DFT code. Sites and paths were searched on a learned potential that was corrected to each member's first method, and were converged in every semilocal one, while any hybrid's values are single points. An adsorption energy is from the clean slab and the free atom, and is negative where the atom binds. Against 26 measured adsorption energies of metal atoms, nearly all on metals, r²SCAN+rVV10's median error is 26% (0.53 eV; always guessing the measured median gives 15%), and it binds too strongly in 21. That misses our mark of 10%."], "members": [{"member": "none", "r²SCAN+rVV10": -3.453, "PBEsol": -3.868, "RPBE": -2.733}, {"member": "1 Al layer", "note": "Its own record lists a doubt, and the adatom is only metastable on the surface. A rearranged structure has an adsorption energy of -8.29 eV in r²SCAN+rVV10.", "r²SCAN+rVV10": -5.787, "PBEsol": -7.015, "RPBE": -5.11}, {"member": "1 Co layer", "PBEsol": -6.001, "r²SCAN+rVV10": -5.545, "RPBE": -4.707}, {"member": "2 Co layers", "PBEsol": -5.545, "r²SCAN+rVV10": -5.029, "RPBE": -4.241}, {"member": "1 Ni layer", "PBEsol": -5.537, "r²SCAN+rVV10": -4.789, "RPBE": -4.22}, {"member": "2 Ni layers", "PBEsol": -5.492, "r²SCAN+rVV10": -4.591, "RPBE": -4.113}, {"member": "1 Zn layer", "note": "Its own record lists a doubt, and the adatom is only metastable on the surface.", "r²SCAN+rVV10": -3.888, "PBEsol": -4.874, "RPBE": -3.899}, {"member": "2 Zn layers", "note": "Its own record lists a doubt, and the adatom is only metastable on the surface.", "r²SCAN+rVV10": -3.587, "PBEsol": -4.56, "RPBE": -3.46}, {"member": "1 Ru layer", "note": "Its own record lists a doubt, and the adatom is only metastable on the surface. A rearranged structure has an adsorption energy of -7.36 eV in PBEsol. In PBEsol and r²SCAN+rVV10 its slab has a lower, reconstructed top layer, from which any adsorption energy counts.", "PBEsol": -6.948, "r²SCAN+rVV10": -5.717, "RPBE": -5.497}, {"member": "2 Ru layers", "note": "Its own record lists a doubt. In PBEsol, r²SCAN+rVV10 and RPBE its slab has a lower, reconstructed top layer, from which any adsorption energy counts.", "PBEsol": -6.252, "r²SCAN+rVV10": -5.309, "RPBE": -4.623}, {"member": "1 Rh layer", "note": "Its own record lists a doubt.", "PBEsol": -5.196, "r²SCAN+rVV10": -4.23, "RPBE": -3.89}, {"member": "2 Rh layers", "note": "Its own record lists a doubt, and the adatom is only metastable on the surface.", "PBEsol": -6.239, "RPBE": -3.926}, {"member": "1 Pd layer", "note": "Its own record lists a doubt, and the adatom is only metastable on the surface. A rearranged structure has an adsorption energy of -4.74 eV in r²SCAN+rVV10.", "r²SCAN+rVV10": -3.833, "PBEsol": -4.198, "RPBE": -2.832}, {"member": "1 Ir layer", "note": "Its own record lists a doubt.", "r²SCAN+rVV10": -5.125, "PBEsol": -5.919, "RPBE": -4.515}], "agreement": {"margin": 0.02, "all methods": {"on_each_member's_sign": {"agree": 14, "disagree": 0}, "on_each_pair's_order": {"agree": 80, "disagree": 8, "too_close_to_tell": 3}}, "RPBE against PBEsol": {"on_each_member's_sign": {"agree": 14, "disagree": 0}, "on_each_pair's_order": {"agree": 81, "disagree": 7, "too_close_to_tell": 3}, "mean_difference": 1.42, "mean_absolute_difference_as_percent_of_the_mean_size": 25.6, "mean_absolute_difference_in_changes_between_members_as_percent_of_their_mean_size": 32.2}, "r²SCAN+rVV10 against PBEsol": {"on_each_member's_sign": {"agree": 13, "disagree": 0}, "on_each_pair's_order": {"agree": 75, "disagree": 2, "too_close_to_tell": 1}, "mean_difference": 0.809, "mean_absolute_difference_as_percent_of_the_mean_size": 14.7, "mean_absolute_difference_in_changes_between_members_as_percent_of_their_mean_size": 30.1}}}]}